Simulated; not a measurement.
{"film": "CoSi", "face": "CoSi(100)", "precursor": "Co(CH2CHCH2)(CO)3", "co_reactants": ["SiH4", "H2"], "about": "A calculated cycle of thermal atomic layer deposition (ALD), in growth on one face of the film itself, so it says nothing of nucleation on another material. Its values are calculated, and use a measurement only where they say so. The precursor and the process may never have been tried, and volatility wasn't calculated. * marks an adsorbed species, (g) a gas and (s) a solid. Formulas show which atoms are joined, and no multiple bonds.", "caveat": "In rev-vdW-DF2's tests of this slab with Cl, CO and an adatom, a finer k-mesh than the energies' moved an energy of adsorption by up to 0.008 eV (0.5%), a wider cell (where the site was the same) by 0.005 eV (0.3%), and more held layers by 0.01 eV (0.7%), where the percentages are of those energies' mean size. The clean slab has no moment in rev-vdW-DF2, but r²SCAN+rVV10 has a magnetic state that is 20 meV an atom lower, which isn't used.", "series": ["Thermal ALD on CoSi(100) with SiH4 and then H2, in which the metal's precursor changes", "Thermal ALD on CoSi(100) from Co(CH2CHCH2)(CO)3, in which the co-reactant changes", "Thermal ALD from Co(CH2CHCH2)(CO)3 and SiH4 and then H2, in which the film or its face changes"], "conditions": "Co(CH2CHCH2)(CO)3 at 10 Pa for 2 s, then SiH4 at 100 Pa for 10 s, then H2 at 100 Pa for 10 s, each followed by 5 s in vacuum.", "method": {"slab": "The slab was cut from the crystal at rev-vdW-DF2's lattice (a = 4.419 Å), and is 7.5 Å thick, with its lowest 50% of atoms held and Co and Si outermost. In rev-vdW-DF2 it had the lowest surface energy, by only 1 to 3%, of 29 endings of 6 low-index faces that aren't polar, each in its smallest cell, at chemical potentials midway between those of the film's equilibria with its two neighbouring solids.", "dft": "Plane-wave PAW DFT in our DFT code. Each adsorbed fragment and each step was calculated alone on a slab about 11 to 14 Å wide. Learned potentials proposed poses and paths, and rev-vdW-DF2 gave the structures and the adsorbates' harmonic vibrations. r²SCAN+rVV10, optB88-vdW and RPBE are single points on those. optB88-vdW is close kin to rev-vdW-DF2, so their agreement shows little. RPBE has no dispersion, and can leave a molecule unbound on those structures, which acts as a false barrier to its landing, so its kinetics means little for bulky precursors. r²SCAN+rVV10 would make this slab a magnet, so for states with a moment it ran without spin, and rev-vdW-DF2's change with spin was added. ", "network": "The steps were listed by rule: the loss of each ligand, the scissions of small fragments, chosen transfers of H and of ligands, and the ways to volatile products. A step outside that list may be faster. A metal complex or silane that any of our cycles doses is taken only in the pose in which it lands, even where a step makes it on the face. Some have a form that is lower by 0.2 to about 2 eV, so such a step can be far too slow. A larger ligand breaks down only by the one or two routes that a rough search with the learned potential PET-MAD found easiest, and takes H in one order. That choice matters: for one Ru precursor, adding other cycles' carbon fragments cut the growth 7 to 600 times, and the precursor's own deposition thousands of times.", "rates": "Harmonic transition-state theory, on the adsorbates' own modes less a saddle's lowest, with those under 50 cm⁻¹ raised to that, and ideal gases with their full entropy. There's no tunnelling, and equivalent paths count once. Diffusion and a molecule's landing in its adsorbed state are assumed to have no barrier. An atom joins or leaves a solid, with no barrier, as a bare adatom. On a flat face a lone one usually lies well above the solid, so the last ligand may leave more easily at a real step or island. A metal atom can also do so with one of the face's O, as at a kink, and in a further run with one halogen. Either can give etching, which may or may not be real. Where DFT's layers of a compound film's own elements, or of Al or Zn, gather into islands, atoms also pass straight between those and the solids, which can speed etching as well as growth, though a step's values are a lone adatom's. Other atoms first have to leave theirs.", "simulation": "Our own mean-field rate equations, with 15 sites a nm² and nothing fitted to measurements, ran from the clean face for up to 100 cycles. Residues can go on building up for thousands, so even a growth that isn't marked as still changing may later fall, or stop. By-products never return, one with a metal, Si or B but no C or H leaves no faster than its vapour pressure in that functional allows (where it isn't also a reactant, and the calculated solids and 100 Pa of O2 can make it up; RPBE's is often many powers of ten above the others', and can give false etching), and the face keeps its structure. In a cycle, residues stay on top and block the face, and a solid that their chemical potentials favour is only noted. The precursor was also run by itself, on the steps that all its cycles on this face share, and once more with its metal's carbides, nitrides, oxides and phosphides free to grow and one atomic layer of the film within reach. Any carbon of its own can also become graphite, with no barrier, in a third such run, and in no other. In those three its own O, and its N except on a nitride, are crowded as its other fragments are. No other solid has a surface of its own, so the model can miss the growth of an oxide that ends a real window. The cycles ended sooner only where they repeated exactly, or were very slow to integrate. Any others are marked as still changing if their deposit varied by over 5% plus 0.005 atoms a nm² in the last 30, unless they swing. A swing's mean can depend on the time steps. The metal and each calculated compound of the film's two elements can grow, with no barrier to nucleation or to mixing, though a bare metal atom reaches a compound only through its pure solid, and one atomic layer of the earlier film can react in each cycle, or in the whole of a reactant's run by itself. Many windows rest on that depth. Si or B that nothing takes up stays adsorbed, so its dose limits itself by assumption. Bare foreign adatoms that are under 1e-20 a site name no solid, unless the face also holds islands of them, or bare carbon chains.", "crowding": "A fragment's binding weakens as in DFT's layers of it, or of one with the same two or more atoms other than H, and steeply beyond the densest, which a small cell can make too sharp for a large ligand. Any other, and NH3, is raised by the layer's spreading pressure times its van der Waals footprint, and if it's volatile by at most its binding. Any attraction in DFT's layers is left out, unless single atoms gather into islands. A gas with a calculated vapour pressure counts as volatile above 1e-4 Pa, a sharp switch that can itself start or stop the growth. Only this cycle's own layers lend their curves, so another cycle on this face may crowd the same fragment differently. A molecule that may lie on top of the layer takes almost no room, so one that evaporates slowly can pile up past a layer. A metal complex's saddle is raised as its reactants are, and any other by the mean of its two sides. There are no hydrogen bonds between unlike species, so NH3 and H2O are hindered too much. In 5678 of our rev-vdW-DF2 calculations of a fragment or a saddle in a layer of another, made after this rule was chosen, the mean rise was 0.52 eV, and 0.80 eV by this rule, whose mean error was 0.50 eV (77% of the rises' mean size). 40% of those layers were of O, CO, Cl or F, and 75% on pure metals. A full layer can jam, since a step's products need their whole size in it, which can give a false lack of growth. Growth can be very sensitive to those sizes: making one residue 7% smaller cut one cycle's a hundredfold, and giving fragments that differ only in H their own sizes, in place of one, moved some onsets by over 200 K, in several functionals alike. The model also assumes that H crowds only H, that bare metal atoms crowd only each other, that a co-reactant's own O, N, halogen, Si, B, Al or Zn species crowd only each other (but for O beside a halide or oxide precursor), and that all the rest crowd each other. In DFT's layers those groups do crowd each other. The assumption stands in for a real layer's defects and for reactions on top of it, so the groups' amounts can add up to more than a real face holds. One further run has a single group. Where a layer was calculated in two cells, and its lone fragment binds more strongly in the wider one than in the narrower, that gain is left out, as is any smaller repulsion."}, "checks_against_measurements": ["This model missed our pass mark against published processes (70% of each outcome right, and temperatures within 50 K, better than guessing their median and 75% in order). So did an earlier version, whose cases guided its changes. It ran at its own doses, on flat faces, and is fitted to no case, but wasn't built blind to any. Growth counted, self-limited or not, at any temperature that the paper tried, unless one foreign solid stayed favoured. The figures are rev-vdW-DF2's. Its new cases are too few for a pass. Of 6 processes that grew the metal, it grew it in 3, but all of those are just old cases with one more dose. In 6 that grew an oxide or a nitride, it grew no metal, but nothing else either. For 7 precursors, its temperatures of decomposition were a mean 219 K from the published ones (42% of the absolute temperature; +162 K with its sign), or 120 K (23%; +40 K) if their carbon can become graphite, against 85 K for guessing their median. Many of the published ones are only upper bounds, and one is disputed. On the old cases, which are no test of the changes, it grew the metal in 19 of the 24 that did (RPBE in 4, and rev-vdW-DF2 in 2 if every adsorbate crowds every other), and wrongly in 3 of the 11 that didn't. It was off by 78 K (16%; +58 K) in 18 lowest reported temperatures of growth, against 47 K for guessing, and by 267 K (50%; +255 K) in 8 of decomposition, or 126 K (24%; +37 K) with graphite, against 86 K. Temperatures outside 50 to 650 °C count as those ends, and without graphite 9 of the 15 precursors didn't decompose below 650 °C. Most of the processes that grew the metal burn the ligands of Ru, Rh or Ir, and none confirms the model's growth from a chloride, or of a silicide or an aluminide.", "Against the tabulated enthalpies of 26 whole reactions of 12 precursors (halides, carbonyls and RuO₄), for each molecule of precursor, the mean absolute error was 1.57 eV (47% of the mean size) in rev-vdW-DF2, 1.59 (47%) in r²SCAN+rVV10, 1.94 (57%) in optB88-vdW and 1.76 (52%) in RPBE. Every one was too far uphill in every method, so the methods' spread doesn't show this error. VASP repeated three of them in all but RPBE, and was a further 0.05 to 0.36 eV uphill (2% to 13% of the error). In rev-vdW-DF2, 93 differences between them of over 0.3 eV (5.1 on average) were 15% off, and 95% had the right sign. So rev-vdW-DF2 missed our pass mark (0.5 eV and 15%). For 3 that burn two precursors' ligands, the mean absolute error was 5.53 eV (8.9% of the mean size) in rev-vdW-DF2, 4.46 (7.1%) in r²SCAN+rVV10, 5.67 (9.1%) in optB88-vdW and 4.88 (7.8%) in RPBE. So rev-vdW-DF2 missed our pass mark (the same).", "Against 15 barriers of small molecules on Ru, Rh, Ir and NiAl, derived from measurements (three are those of functionals that match molecular beams, one of them RPBE), the mean absolute error was 0.41 eV (46% of the mean size) in rev-vdW-DF2, 0.50 (55%) in r²SCAN+rVV10, 0.35 (39%) in optB88-vdW and 0.16 (18%) in RPBE. On average rev-vdW-DF2 put the 7 from the gas 0.56 eV (77%) too low, the 5 splittings on the surface 0.29 eV (31%) too low and the 3 recombinations 0.28 eV (22%) too high. In rev-vdW-DF2, 29 differences between them of over 0.2 eV (0.87 on average) were 58% off, and 86% had the right sign. So rev-vdW-DF2 missed our pass mark (0.2 eV and 25%, with differences under 50% off and 85% right in sign). RPBE met it. Trends between faces are barely tested. No measured case had a halogen, a precursor or a large ligand, or was on Mo or a silicide.", "Against 9 binding energies of H, O and small molecules on Ru, Rh and Ir, derived from measurements, the mean absolute error was 0.33 eV (29% of the mean size) in rev-vdW-DF2, 0.49 (43%) in r²SCAN+rVV10, 0.33 (29%) in optB88-vdW and 0.29 (25%) in RPBE. In rev-vdW-DF2, all of them were too strong. RPBE's error is mostly that of NH₃ and two alkanes, which it binds too weakly or not at all. In rev-vdW-DF2, 7 differences between them of over 0.2 eV (0.61 on average) were 25% off, and 100% had the right sign. So rev-vdW-DF2 missed our pass mark (0.2 eV and 25%, with differences under 50% off and 85% right in sign). Trends between faces are barely tested. No measured case had a halogen, a precursor or a large ligand, or was on Mo or a compound."], "this_network": {"fragments": 56, "steps": {"with a saddle": 82, "with no saddle on their lowest proposed path": 4}, "layers": 15}, "how_steps_are_given": "All are for the bare face, and count from reactants that lie apart, so crowding changes them. A rate is the constant times each reactant's coverage, and a landing's is for one site at its dose's pressure. The bonds and the prefactor are rev-vdW-DF2's, and the prefactor goes with the electronic barrier at 300 °C. The lists of fastest steps rank only scissions, chosen transfers and desorption, and not additions or most other reverse steps, which may be faster.", "cycle": {"simulation": "rev-vdW-DF2's at 225 °C", "outcome": "self-limited growth, off the film's composition", "its last cycle's balance for each Co atom, to two figures, without traces but with side reactions, which an endless supply of gas can make huge": "Co(CH2CHCH2)(CO)3(g) + 2 SiH4(g) → CoSi2(s) + 0.47 CH3CHCH2(g) + 0.66 C2H4(g) + 0.049 C2H6(g) + 0.073 C2H2(g) + 3 CO(g) + 3.5 H2(g)", "route": "One closed route along that cycle's net flows, for one unit of CoSi2. Others run beside it, so its net reaction needn't be the balance. On balance this route takes up no H2.", "net": {"reaction": "Co(CH2CHCH2)(CO)3(g) + 2 SiH4(g) → CoSi2(s) + 3/4 CH3CHCH2(g) + 3/8 C2H4(g) + 3 CO(g) + 7/2 H2(g)", "electronic energy, and free energy at 200, 300 and 400 °C with each gas at 1 bar, in eV": {"rev-vdW-DF2": [0.42, -2.59, -3.17, -3.76], "r²SCAN+rVV10": [0.52, -2.49, -3.07, -3.65], "optB88-vdW": [0.66, -2.35, -2.93, -3.51], "RPBE": [0.47, -2.54, -3.12, -3.71]}, "agreement": "The functionals agree on the sign at 300 °C, where they differ by up to 0.24 eV, or 8% of its mean size.", "by_other_methods": {"about": "Enthalpy at 298 K, partly from measurement. The gases and the solid's free atoms are in each method, in Gaussians, with rev-vdW-DF2's vibrations. The atoms condense by their elements' measured enthalpies of sublimation (CRC Handbook, 2000), and a compound forms from its elements in rev-vdW-DF2. It has no spin–orbit coupling, whose lowering of a heavy atom would put deposition further downhill. No rate or simulation uses it. Against the tabulated enthalpies of 12 reductions of gaseous halides and oxides by H₂, the mean absolute error was 0.46 eV (20% of the mean size) in ωB97M-V, 0.55 (23%) in ωB97M(2) and 0.35 (15%) in CCSD(T). So ωB97M-V missed our pass mark (0.5 eV and 15%). On the 26 reactions by which the slabs' methods were checked, the mean absolute error was 0.72 eV (21% of the mean size) in ωB97M-V, 0.85 (25%) in ωB97M(2) and 0.32 (9.4%) in CCSD(T). On the 3 that burn ligands, the mean absolute error was 1.68 eV (2.7% of the mean size) in ωB97M-V, 1.68 (2.7%) in ωB97M(2) and 0.32 (2.1%) in CCSD(T) (on the 1 that gave a value). No scored case had Rh or Ir. The double hybrid ωB97M(2) can break down on Ni and Co complexes: it gives 4.0 eV for Ni(CO)4 → Ni + 4 CO, over twice CCSD(T)'s 1.9. No scored case had Co.", "enthalpy_at_25_°C_eV": {"ωB97M-V": -1.99, "ωB97M(2)": 1.71}}}, "doses": [{"dose": "Co(CH2CHCH2)(CO)3", "sum": "Co(CH2CHCH2)(CO)3(g) + Si* → CoSi(s) + 3/4 CH3CHCH2(g) + 1/8 C2H4(g) + 3 CO(g) + 1/4 C2*", "steps": [{"step": "Co(CH2CHCH2)(CO)3(g) → Co(CH2CHCH2)(CO)3*", "rev-vdW-DF2": [-2.01, 0.0, 3.8, 3.7, 3.7], "r²SCAN+rVV10": [-2.34, 0.0, 3.8, 3.7, 3.7], "optB88-vdW": [-1.94, 0.0, 3.8, 3.7, 3.7], "RPBE": [-0.17, 0.0, -1.5, -1.6, -1.7]}, {"step": "Co(CH2CHCH2)(CO)3* → Co(CH2CHCH2)(CO)2* + CO*", "rev-vdW-DF2": [-1.94, 0.36, 9.9, 10.6, 11.1], "r²SCAN+rVV10": [-1.96, 9.3, 10.1, 10.7], "optB88-vdW": [-1.92, 0.27, 10.8, 11.4, 11.7], "RPBE": [-2.08, 0.05, 13.0, 13.1, 13.1], "bonds_at_the_saddle": "Co–C 3.15 Å", "log10_prefactor": 13.7}, {"step": "Co(CH2CHCH2)(CO)2* → Co(CH2CHCH2)(CO)* + CO*", "rev-vdW-DF2": [-0.62, 0.22, 10.4, 10.9, 11.2], "r²SCAN+rVV10": [-0.71, 0.22, 10.4, 10.9, 11.2], "optB88-vdW": [-0.57, 0.22, 10.5, 10.9, 11.2], "RPBE": [-0.75, 0.13, 11.5, 11.7, 11.9], "bonds_at_the_saddle": "Co–C 2.35 Å", "log10_prefactor": 12.9}, {"step": "Co(CH2CHCH2)(CO)* → Co(CO)* + CH2CHCH2*", "rev-vdW-DF2": [0.38, 1.03, 2.4, 4.4, 5.8], "r²SCAN+rVV10": [0.42, 0.6, 2.9, 4.5], "optB88-vdW": [0.32, 0.9, 3.7, 5.4, 6.7], "RPBE": [0.25, 0.81, 4.7, 6.3, 7.4], "bonds_at_the_saddle": "Co–C 3.09 Å", "log10_prefactor": 13.4}, {"step": "CH2CHCH2* → CH2CHCH* + H*", "times": "1/4", "rev-vdW-DF2": [0.49, 1.27, 2.0, 4.1, 5.6], "r²SCAN+rVV10": [0.47, 1.38, 0.8, 3.2, 4.8], "optB88-vdW": [0.54, 1.29, 1.8, 4.0, 5.5], "RPBE": [0.59, 1.33, 1.4, 3.6, 5.2], "bonds_at_the_saddle": "C–H 1.84 Å", "log10_prefactor": 15.3}, {"step": "CH2CHCH* → CH2CHC* + H*", "times": "1/4", "rev-vdW-DF2": [0.43, 0.91, 4.9, 6.4, 7.4], "r²SCAN+rVV10": [0.45, 0.98, 4.2, 5.8, 6.9], "optB88-vdW": [0.46, 0.96, 4.4, 5.9, 7.1], "RPBE": [0.59, 1.1, 2.9, 4.7, 6.0], "bonds_at_the_saddle": "C–H 1.56 Å", "log10_prefactor": 14.4}, {"step": "CH2CHC* → CHC* + CH2*", "times": "1/4", "rev-vdW-DF2": [0.9, 1.49, -2.0, 0.6, 2.5], "r²SCAN+rVV10": [0.89, 1.48, -1.9, 0.7, 2.5], "optB88-vdW": [0.83, 1.53, -2.4, 0.3, 2.2], "RPBE": [0.67, 1.53, -2.4, 0.3, 2.2], "bonds_at_the_saddle": "C–C 2.14 Å", "log10_prefactor": 13.7}, {"step": "Co(CO)* → Co* + CO*", "note": "Its lowest proposed path had no saddle. Any further barrier is the height of a pose on that path over the lowest one.", "rev-vdW-DF2": [0.09, 7.7, 8.4, 9.0], "r²SCAN+rVV10": [0.12, 0.37, 8.2, 8.9, 9.3], "optB88-vdW": [0.06, 0.39, 7.9, 8.6, 9.1], "RPBE": [-0.01, 0.46, 7.2, 8.1, 8.7], "log10_prefactor": 12.1}, {"step": "CHC* → C2* + H*", "times": "1/4", "rev-vdW-DF2": [0.45, 0.83, 5.3, 6.6, 7.5], "r²SCAN+rVV10": [0.34, 0.72, 6.4, 7.6, 8.4], "optB88-vdW": [0.58, 1.0, 3.5, 5.1, 6.3], "RPBE": [0.64, 1.08, 2.6, 4.4, 5.7], "bonds_at_the_saddle": "C–H 1.66 Å", "log10_prefactor": 13.9}, {"step": "CH2CHCH2* + H* → CH3CHCH2*", "times": "3/4", "rev-vdW-DF2": [-0.11, 0.51, 7.6, 8.5, 9.2], "r²SCAN+rVV10": [-0.04, 0.5, 7.6, 8.6, 9.3], "optB88-vdW": [-0.12, 0.58, 6.8, 7.9, 8.7], "RPBE": [-0.23, 0.52, 7.4, 8.4, 9.1], "bonds_at_the_saddle": "C–H 1.58 Å", "log10_prefactor": 13.0}, {"step": "CH3CHCH2* → CH3CHCH2(g)", "times": "3/4", "rev-vdW-DF2": [1.32, 1.32, 4.0, 6.3, 7.8], "r²SCAN+rVV10": [1.47, 1.47, 2.4, 5.0, 6.8], "optB88-vdW": [1.29, 1.29, 4.4, 6.6, 8.1], "RPBE": [0.49, 0.49, 12.9, 13.1, 13.1], "log10_prefactor": 17.9}, {"step": "CO* → CO(g)", "times": "3", "rev-vdW-DF2": [2.08, 2.08, -5.6, -1.9, 0.6], "r²SCAN+rVV10": [2.26, 2.26, -7.5, -3.5, -0.7], "optB88-vdW": [2.04, 2.04, -5.2, -1.6, 0.9], "RPBE": [1.72, 1.72, -1.7, 1.3, 3.4], "log10_prefactor": 16.4}, {"step": "2 CH2* → C2H4*", "times": "1/8", "rev-vdW-DF2": [-0.65, 0.44, 8.0, 8.8, 9.4], "r²SCAN+rVV10": [-0.63, 0.47, 7.7, 8.6, 9.2], "optB88-vdW": [-0.61, 0.5, 7.3, 8.3, 9.0], "RPBE": [-0.7, 0.47, 7.6, 8.5, 9.2], "bonds_at_the_saddle": "C–C 2.05 Å", "log10_prefactor": 12.7}, {"step": "C2H4* → C2H4(g)", "times": "1/8", "rev-vdW-DF2": [1.32, 1.32, 2.9, 5.2, 6.8], "r²SCAN+rVV10": [1.47, 1.47, 1.4, 3.9, 5.7], "optB88-vdW": [1.27, 1.27, 3.5, 5.7, 7.2], "RPBE": [0.69, 0.69, 9.6, 10.8, 11.5], "log10_prefactor": 16.8}, {"step": "Co* → Co(s)", "note": "r²SCAN+rVV10's energy is left out, since the adatom's borrowed change with spin wouldn't cancel against the solid's own. That functional's simulation still uses it.", "reaction_energy_eV": {"rev-vdW-DF2": -1.12, "optB88-vdW": -1.08, "RPBE": -0.96}}, {"step": "1/2 Co(s) + Si* → 1/2 CoSi2(s)", "times": "2", "reaction_energy_eV": {"rev-vdW-DF2": -0.59, "r²SCAN+rVV10": -0.55, "optB88-vdW": -0.58, "RPBE": -0.57}}, {"step": "CoSi2(s) → CoSi(s) + Si*", "reaction_energy_eV": {"rev-vdW-DF2": 0.09, "r²SCAN+rVV10": 0.16, "optB88-vdW": 0.17, "RPBE": 0.09}}]}, {"dose": "SiH4", "sum": "CoSi(s) + 2 SiH4(g) → CoSi2(s) + 4 H2(g) + Si*", "steps": [{"step": "SiH4(g) → SiH4*", "times": "2", "rev-vdW-DF2": [-1.07, 0.0, 5.2, 5.1, 5.1], "r²SCAN+rVV10": [-1.32, 0.0, 5.2, 5.1, 5.1], "optB88-vdW": [-0.95, 0.0, 5.2, 5.1, 5.1], "RPBE": [-0.51, 0.0, 5.2, 5.1, 5.1]}, {"step": "SiH4* → SiH3* + H*, with no saddle by assumption", "times": "2", "note": "Many starts of SiH4* fell apart as they relaxed on the learned potential PET-MAD, so the simulation lets it split and rejoin with no saddle, beside any path that has one. DFT didn't test that.", "reaction_energy_eV": {"rev-vdW-DF2": -0.36, "optB88-vdW": -0.27, "RPBE": -0.25}}, {"step": "SiH3* → SiH2* + H*", "times": "2", "rev-vdW-DF2": [0.04, 0.2, 11.6, 11.9, 12.1], "r²SCAN+rVV10": [-0.02, 0.16, 12.1, 12.3, 12.5], "optB88-vdW": [0.09, 0.25, 11.1, 11.5, 11.8], "RPBE": [0.06, 0.18, 11.8, 12.1, 12.3], "bonds_at_the_saddle": "Si–H 2.28 Å", "log10_prefactor": 13.7}, {"step": "SiH2* → SiH* + H*", "times": "2", "rev-vdW-DF2": [0.24, 0.24, 11.4, 11.8, 12.0], "r²SCAN+rVV10": [0.4, 0.4, 9.8, 10.5, 11.0], "optB88-vdW": [0.25, 0.25, 11.4, 11.8, 12.0], "RPBE": [0.24, 0.24, 11.3, 11.7, 11.9], "bonds_at_the_saddle": "Si–H 2.51 Å", "log10_prefactor": 13.9}, {"step": "SiH* → Si* + H*", "times": "2", "rev-vdW-DF2": [-0.04, 0.01, 12.9, 12.9, 13.0], "r²SCAN+rVV10": [-0.05, 0.0, 13.0, 13.1, 13.1], "optB88-vdW": [-0.04, 0.03, 12.7, 12.8, 12.8], "RPBE": [-0.05, 0.02, 12.9, 12.9, 13.0], "bonds_at_the_saddle": "Si–H 2.17 Å", "log10_prefactor": 13.1}, {"step": "CoSi(s) + Si* → CoSi2(s)", "reaction_energy_eV": {"rev-vdW-DF2": -0.09, "r²SCAN+rVV10": -0.16, "optB88-vdW": -0.17, "RPBE": -0.09}}, {"step": "2 H* → H2*", "times": "4", "rev-vdW-DF2": [-0.21, 0.22, 11.6, 12.0, 12.3], "r²SCAN+rVV10": [-0.26, 0.16, 12.2, 12.5, 12.7], "optB88-vdW": [-0.2, 0.26, 11.1, 11.6, 11.9], "RPBE": [-0.21, 0.26, 11.1, 11.6, 11.9], "bonds_at_the_saddle": "H–H 1.97 Å", "log10_prefactor": 13.9}, {"step": "H2* → H2(g)", "times": "4", "rev-vdW-DF2": [0.66, 0.66, 8.5, 9.6, 10.3], "r²SCAN+rVV10": [0.83, 0.83, 6.6, 8.0, 9.0], "optB88-vdW": [0.59, 0.59, 9.2, 10.2, 10.8], "RPBE": [0.44, 0.44, 10.8, 11.5, 11.9], "log10_prefactor": 15.3}]}, {"dose": "H2", "sum": "1/2 H2(g) + 1/4 C2* → 1/4 C2H4(g)", "steps": [{"step": "H2(g) → H2*", "times": "1/2", "rev-vdW-DF2": [-0.66, 0.0, 5.8, 5.7, 5.7], "r²SCAN+rVV10": [-0.83, 0.0, 5.8, 5.7, 5.7], "optB88-vdW": [-0.59, 0.0, 5.8, 5.7, 5.7], "RPBE": [-0.44, 0.0, 5.8, 5.7, 5.7]}, {"step": "H2* → 2 H*", "times": "1/2", "rev-vdW-DF2": [0.21, 0.43, 9.6, 10.2, 10.7], "r²SCAN+rVV10": [0.26, 0.42, 9.6, 10.3, 10.7], "optB88-vdW": [0.2, 0.46, 9.2, 9.9, 10.4], "RPBE": [0.21, 0.47, 9.1, 9.8, 10.4], "bonds_at_the_saddle": "H–H 1.97 Å", "log10_prefactor": 14.0}, {"step": "C2* + H* → CHC*", "times": "1/4", "rev-vdW-DF2": [-0.45, 0.38, 9.4, 10.1, 10.6], "r²SCAN+rVV10": [-0.34, 0.38, 9.4, 10.1, 10.6], "optB88-vdW": [-0.58, 0.42, 9.0, 9.8, 10.3], "RPBE": [-0.64, 0.43, 8.8, 9.6, 10.2], "bonds_at_the_saddle": "C–H 1.66 Å", "log10_prefactor": 13.4}, {"step": "CHC* + H* → CH2C*", "times": "1/4", "rev-vdW-DF2": [-0.65, 0.19, 10.5, 10.8, 11.0], "r²SCAN+rVV10": [-0.64, 0.22, 10.1, 10.5, 10.8], "optB88-vdW": [-0.62, 0.3, 9.2, 9.8, 10.2], "RPBE": [-0.52, 0.48, 7.3, 8.2, 8.8], "bonds_at_the_saddle": "C–H 1.78 Å", "log10_prefactor": 12.4}, {"step": "CH2C* + H* → CH2CH*", "times": "1/4", "rev-vdW-DF2": [-0.77, 0.42, 8.6, 9.4, 9.9], "r²SCAN+rVV10": [-0.78, 0.42, 8.5, 9.3, 9.9], "optB88-vdW": [-0.82, 0.45, 8.2, 9.1, 9.7], "RPBE": [-0.9, 0.48, 8.0, 8.9, 9.5], "bonds_at_the_saddle": "C–H 1.71 Å", "log10_prefactor": 13.0}, {"step": "CH2CH* + H* → CH3CH*", "times": "1/4", "rev-vdW-DF2": [0.1, 0.36, 9.3, 10.0, 10.5], "r²SCAN+rVV10": [0.05, 0.33, 9.6, 10.3, 10.7], "optB88-vdW": [0.12, 0.4, 8.9, 9.7, 10.2], "RPBE": [0.06, 0.36, 9.3, 10.0, 10.5], "bonds_at_the_saddle": "C–H 1.78 Å", "log10_prefactor": 13.2}, {"step": "CH3CH* + H* → C2H5*", "times": "1/4", "rev-vdW-DF2": [-0.31, 0.17, 11.5, 11.9, 12.2], "r²SCAN+rVV10": [-0.25, 0.26, 10.5, 11.1, 11.5], "optB88-vdW": [-0.38, 0.13, 12.0, 12.3, 12.5], "RPBE": [-0.46, 0.08, 12.4, 12.7, 12.9], "bonds_at_the_saddle": "C–H 1.83 Å", "log10_prefactor": 13.4}, {"step": "C2H5* → C2H4* + H*", "times": "1/4", "rev-vdW-DF2": [0.06, 0.64, 7.1, 8.2, 8.9], "r²SCAN+rVV10": [0.11, 0.7, 6.6, 7.7, 8.5], "optB88-vdW": [0.1, 0.75, 6.0, 7.3, 8.1], "RPBE": [0.14, 0.76, 5.9, 7.2, 8.1], "bonds_at_the_saddle": "C–H 1.53 Å", "log10_prefactor": 13.8}, {"step": "C2H4* → C2H4(g)", "times": "1/4", "values": "as above"}]}]}, "competing_reactions": {"fastest_steps_of_each_reactant_and_ligand": {"Co(CH2CHCH2)(CO)3*": [{"step": "Co(CH2CHCH2)(CO)3* → Co(CH2CHCH2)(CO)2* + CO*", "values": "as above"}, {"step": "Co(CH2CHCH2)(CO)3* → Co(CH2CHCH)(CO)3* + H*", "rev-vdW-DF2": [-0.29, 0.55, 9.0, 9.9, 10.5], "r²SCAN+rVV10": [-0.31, 0.59, 8.7, 9.6, 10.3], "optB88-vdW": [-0.21, 0.54, 9.1, 10.0, 10.6], "RPBE": [-0.19, 0.28, 11.9, 12.3, 12.5], "bonds_at_the_saddle": "C–H 1.54 Å", "log10_prefactor": 14.8}, {"step": "Co(CH2CHCH2)(CO)3* + H* → Co(CO)3* + CH3CHCH2*", "note": "Its top is the highest of several saddles.", "rev-vdW-DF2": [-1.77, 0.81, 5.2, 6.8, 7.9], "r²SCAN+rVV10": [-1.74, 0.96, 3.7, 5.5, 6.8], "optB88-vdW": [-1.8, 0.76, 5.7, 7.2, 8.2], "RPBE": [-2.16, 0.65, 7.0, 8.2, 9.1], "bonds_at_the_saddle": "Co–C 2.06 Å, C–H 1.73 Å", "log10_prefactor": 13.9}, {"step": "Co(CH2CHCH2)(CO)3* → Co(CH2CHCH2)(CO)3(g)", "rev-vdW-DF2": [2.01, 2.01, -1.3, 2.3, 4.8], "r²SCAN+rVV10": [2.34, 2.34, -4.9, -0.6, 2.3], "optB88-vdW": [1.94, 1.94, -0.7, 2.9, 5.3], "RPBE": [0.17, 0.17, 13.0, 13.1, 13.1], "log10_prefactor": 20.0}], "SiH4*": [{"step": "SiH4* → SiH3* + H*", "rev-vdW-DF2": [-0.36, 0.09, 12.0, 12.1, 12.2], "r²SCAN+rVV10": [0.17, 11.1, 11.4, 11.6], "optB88-vdW": [-0.27, 0.07, 12.2, 12.3, 12.4], "RPBE": [-0.25, 0.11, 11.7, 11.9, 12.0], "bonds_at_the_saddle": "Si–H 1.93 Å", "log10_prefactor": 12.9}, {"step": "SiH4* → SiH4(g)", "rev-vdW-DF2": [1.07, 1.07, 4.8, 6.7, 8.0], "r²SCAN+rVV10": [1.32, 1.32, 2.1, 4.5, 6.1], "optB88-vdW": [0.95, 0.95, 6.0, 7.7, 8.9], "RPBE": [0.51, 0.51, 10.7, 11.6, 12.1], "log10_prefactor": 16.1}], "H2*": [{"step": "H2* → 2 H*", "values": "as above"}, {"step": "H2* → H2(g)", "values": "as above"}], "CH2CHCH2*": [{"step": "CH2CHCH2* → CH2CHCH* + H*", "values": "as above"}, {"step": "CH2CHCH2* → CH2CH* + CH2*", "rev-vdW-DF2": [0.4, 1.16, 1.6, 3.6, 5.0], "r²SCAN+rVV10": [0.39, 1.17, 1.4, 3.5, 4.9], "optB88-vdW": [0.4, 1.2, 3.3, 4.8], "RPBE": [0.43, 1.2, 1.1, 3.2, 4.7], "bonds_at_the_saddle": "C–C 2.31 Å", "log10_prefactor": 13.8}], "CO*": [{"step": "CO* → CO(g)", "values": "as above"}, {"step": "CO* → C* + O*", "rev-vdW-DF2": [1.45, 2.74, -16.5, -11.6, -8.1], "r²SCAN+rVV10": [1.52, 2.84, -17.6, -12.5, -8.9], "optB88-vdW": [1.36, 2.79, -17.1, -12.0, -8.5], "RPBE": [2.04, 3.03, -19.7, -14.2, -10.3], "bonds_at_the_saddle": "C–O 1.86 Å", "log10_prefactor": 12.5}]}, "the_precursor_alone": {"gases_given_off_less_taken_up_per_nm2": {"CO(g)": 29, "H2(g)": 16, "Co(CH2CHCH2)(CO)3(g)": -9.6, "C2H2(g)": 7.1, "C2H4(g)": 0.24, "CH3CHCH2(g)": 0.13}, "left_on_each_nm2": {"C2*": 6.8, "Co*": 0.12}, "one_of_its_routes": "Co(CH2CHCH2)(CO)3(g) → Co(s) + 3/2 C2H2(g) + 3 CO(g) + H2(g)", "steps": [{"step": "Co(CH2CHCH2)(CO)3(g) → Co(CH2CHCH2)(CO)3*", "values": "as above"}, {"step": "Co(CH2CHCH2)(CO)3* → Co(CH2CHCH2)(CO)2* + CO*", "values": "as above"}, {"step": "Co(CH2CHCH2)(CO)2* → Co(CH2CHCH2)(CO)* + CO*", "values": "as above"}, {"step": "Co(CH2CHCH2)(CO)* → Co(CH2CHCH2)* + CO*", "rev-vdW-DF2": [-0.12, 0.35, 9.4, 10.2, 10.7], "r²SCAN+rVV10": [-0.2, 0.32, 9.8, 10.5, 11.0], "optB88-vdW": [-0.16, 0.28, 10.1, 10.8, 11.2], "RPBE": [-0.27, 0.23, 10.7, 11.2, 11.6], "bonds_at_the_saddle": "Co–C 2.37 Å", "log10_prefactor": 13.3}, {"step": "Co(CH2CHCH2)* → Co(CH2CHCH)* + H*", "rev-vdW-DF2": [0.5, 0.69, 6.3, 7.4, 8.2], "r²SCAN+rVV10": [0.53, 0.72, 6.0, 7.2, 8.0], "optB88-vdW": [0.52, 0.75, 5.7, 6.9, 7.8], "RPBE": [0.56, 0.73, 5.9, 7.1, 7.9], "bonds_at_the_saddle": "C–H 1.78 Å", "log10_prefactor": 13.5}, {"step": "Co(CH2CHCH)* → Co* + CH2CHCH*", "rev-vdW-DF2": [0.58, 1.41, -1.7, 0.8, 2.5], "r²SCAN+rVV10": [0.68, 1.61, -3.9, -1.0, 1.0], "optB88-vdW": [0.57, 1.4, -1.7, 0.8, 2.6], "RPBE": [0.54, 1.4, -1.7, 0.8, 2.6], "bonds_at_the_saddle": "Co–C 2.48 Å", "log10_prefactor": 13.1}, {"step": "CH2CHCH* → CH2CHC* + H*", "values": "as above"}, {"step": "CH2CHC* → CHC* + CH2*", "values": "as above"}, {"step": "CO* → CO(g)", "times": "3", "values": "as above"}, {"step": "CH2* → CH* + H*", "rev-vdW-DF2": [0.2, 0.61, 7.7, 8.6, 9.3], "r²SCAN+rVV10": [0.07, 0.6, 7.8, 8.7, 9.4], "optB88-vdW": [0.24, 0.69, 6.8, 7.9, 8.7], "RPBE": [0.38, 0.79, 5.8, 7.1, 8.0], "bonds_at_the_saddle": "C–H 1.73 Å", "log10_prefactor": 14.0}, {"step": "CHC* + H* → C2H2*", "rev-vdW-DF2": [-0.6, 0.18, 10.6, 10.9, 11.1], "r²SCAN+rVV10": [-0.57, 0.17, 10.8, 11.1, 11.3], "optB88-vdW": [-0.53, 0.3, 9.3, 9.9, 10.3], "RPBE": [-0.45, 0.52, 7.1, 8.0, 8.7], "bonds_at_the_saddle": "C–H 1.78 Å", "log10_prefactor": 12.5}, {"step": "2 CH* → C2H2*", "times": "1/2", "rev-vdW-DF2": [-0.08, 1.26, 0.0, 2.3, 3.9], "r²SCAN+rVV10": [0.16, 1.41, -1.7, 0.9, 2.7], "optB88-vdW": [-0.03, 1.32, -0.7, 1.7, 3.4], "RPBE": [-0.23, 1.24, 0.2, 2.4, 4.0], "bonds_at_the_saddle": "C–C 2.10 Å", "log10_prefactor": 13.3}, {"step": "C2H2* → C2H2(g)", "times": "3/2", "rev-vdW-DF2": [2.07, 2.07, -4.1, -0.4, 2.2], "r²SCAN+rVV10": [2.26, 2.26, -6.2, -2.1, 0.7], "optB88-vdW": [1.93, 1.93, -2.7, 0.8, 3.2], "RPBE": [1.34, 1.34, 3.7, 6.0, 7.7], "log10_prefactor": 17.8}, {"step": "2 H* → H2*", "values": "as above"}, {"step": "H2* → H2(g)", "values": "as above"}, {"step": "Co* → Co(s)", "values": "as above"}]}, "by_thermodynamics": {"about": "Each reactant's most favourable overall reaction by itself or with the film, whatever its rate, among the calculated solids and this network's gases, by rev-vdW-DF2's free energy at 300 °C.", "Co(CH2CHCH2)(CO)3": {"reaction": "4 CoSi(s) + Co(CH2CHCH2)(CO)3(g) → 5/2 Co2Si(s) + 3/2 SiO2(s) + 19/4 C(s) + 5/4 CH4(g)", "electronic energy, and free energy at 200, 300 and 400 °C with each gas at 1 bar, in eV": {"rev-vdW-DF2": [-8.73, -8.06, -7.93, -7.79], "r²SCAN+rVV10": [-9.76, -9.09, -8.96, -8.82], "optB88-vdW": [-9.29, -8.63, -8.49, -8.35], "RPBE": [-6.76, -6.1, -5.97, -5.83]}, "agreement": "The functionals agree on the sign at 300 °C, where they differ by up to 2.99 eV, or 38% of its mean size."}, "SiH4": {"reaction": "CoSi(s) + SiH4(g) → CoSi2(s) + 2 H2(g)", "electronic energy, and free energy at 200, 300 and 400 °C with each gas at 1 bar, in eV": {"rev-vdW-DF2": [-0.4, -0.92, -1.02, -1.12], "r²SCAN+rVV10": [-0.43, -0.95, -1.04, -1.14], "optB88-vdW": [-0.32, -0.84, -0.93, -1.04], "RPBE": [-0.15, -0.67, -0.77, -0.87]}, "agreement": "The functionals agree on the sign at 300 °C, where they differ by up to 0.27 eV, or 29% of its mean size."}, "H2": "none"}, "decomposition_in_the_gas": {"method": "Single points in Gaussian bases in our DFT code, on PBE0-D3(BJ) structures, for the single steps that a search with the learned potential OrbMol-v2 found likeliest. Saddles have transition-state theory's rates, and bonds that break without one a ceiling, from rejoining at every collision. The rates are for 10 Pa of the vapour in 100 Pa of N2, and are forward ones alone, so less is lost where the products rejoin. Surfaces, chains and routes of several steps aren't counted, and can be far faster. Against 5 measured rates of silanes' and aluminium alkyls' eliminations at high pressure, the rates were off by a mean factor of 18.1 in ωB97M-V, 19.8 in PBE0-D3(BJ) and 86.0 in r²SCAN-D4. As free-energy barriers, in ωB97M-V, 8 differences between them of over 0.2 eV (0.68 on average) were 29% off, and 100% had the right sign. So ωB97M-V missed our pass mark (tenfold, with differences under 50% off and 85% right in sign). No transition metal's rate was checked, nor the slowing at low pressure. These rates aren't in the simulation.", "Co(CH2CHCH2)(CO)3": {"fastest_at_400_°C": "Co(CH2CHCH2)(CO)3 → Co(CH2CHCH2)(CO)2 + CO", "log10 of a ceiling on the calculated channels' forward rate per second at 200, 300 and 400 °C": {"ωB97M-V": [5.6, 6.3, 6.6], "PBE0-D3(BJ)": [4.8, 5.8, 6.3], "r²SCAN-D4": [3.1, 4.9, 5.8], "ωB97M(2)": [0.8, 3.6, 5.1], "CCSD(T)": [4.6, 5.7, 6.3]}}, "SiH4": {"fastest_at_400_°C": "SiH4 → SiH2 + H2", "doubts": ["This molecule is one of the check's. At 837 °C and high pressure, ωB97M-V's rate for single molecules is 7.4 times too slow."], "log10 of the calculated channels' forward rate per second at 200, 300 and 400 °C": {"ωB97M-V": [-13.9, -9.4, -6.3], "PBE0-D3(BJ)": [-14.8, -10.2, -6.9], "r²SCAN-D4": [-15.2, -10.5, -7.2], "ωB97M(2)": [-14.9, -10.2, -7.0], "CCSD(T)": [-14.4, -9.8, -6.7]}}, "H2": {"fastest_at_400_°C": "H2 → 2 H", "log10 of a ceiling on the calculated channels' forward rate per second at 200, 300 and 400 °C": {"ωB97M-V": [-39.8, -31.6, -25.8], "PBE0-D3(BJ)": [-38.0, -30.1, -24.5], "r²SCAN-D4": [-39.4, -31.3, -25.6], "ωB97M(2)": [-39.8, -31.6, -25.8], "CCSD(T)": [-40.2, -31.9, -26.1]}}}}, "simulated_growth": {"about": "Simulated every 25 °C. Growth is the metal's atoms a nm² in the last cycle, and counts from 0.15. It's unlimited, as in chemical vapour deposition, if it's over 30 or if a dose of the precursor by itself still deposits over a quarter as much after 200 to 1,900 s of it, on the shared steps, which lack any traps or routes that this cycle's add. That deposit may then still be changing, by tenfold or more. What one reactant deposits otherwise is named at about that share, and etching is a net loss of the metal. Such rates assume an endless supply of gas. Self-limited growth needn't be saturated, since the cycle may clear the residues that stop a reactant by itself. A window is where growth is self-limited, the metal's share of the deposit is within 9 at.% of the film's, the precursor doesn't go on depositing with its residues, and no foreign solid is named. One is named only if it's favoured at the end of every dose (in unlimited growth, of the precursor's), among the elements and the incomplete set of compounds, nearly all binary, that were calculated. The face also has to hold over one atom a nm² of each of its foreign elements, even if only in whole ligands, so a solid may be favoured within a window too. Of several, the one that gains most for each of its atoms is named, though another may be more stable. All four functionals put every checked deposition from a halide, a carbonyl or RuO4 too far uphill, by about half of its enthalpy's mean size, so a lack of growth, or etching, may be false even where they agree.", "doubt": "Any metal from the precursor by itself grows at this compound face's rates, though it would soon cover the face, so such growth may be false. The precursor's carbon has no sink in the model's main runs, so any that stays shuts the face, and limits the growth by assumption. A lack of deposition by the precursor alone, or a window's upper end, is therefore no sign that it's stable. In the other limit, if its carbon can also become graphite with no barrier, which may be too easy, the precursor alone first goes on depositing at 200 °C in rev-vdW-DF2. Only bare C atoms and chains become graphite, so any other fragments can jam the face, and delay that by over 100 K. Growth counts as self-limited at 375 to 650 °C in RPBE, though it's unlimited at a lower temperature. Only thresholds tell the two apart, so it may still rise in step with the dose.", "rev-vdW-DF2": {"outcomes": {"50 to 75 °C": "no growth of CoSi, with solid SiC favoured", "100 to 175 °C": "self-limited growth, off the film's composition, with solid SiO2 favoured", "200 to 300 °C": "self-limited growth, off the film's composition", "350 to 425 °C": "unlimited growth, off the film's composition, with solid C favoured; a dose converts or removes nearly all of the main solid within reach, so the amounts may depend on that assumed depth", "450 to 650 °C": "unlimited growth, off the film's composition, with solid C favoured; a dose converts or removes nearly all of the main solid within reach, so the amounts may depend on that assumed depth; the precursor by itself deposits more if its residues can form Co3C (which is unstable to its elements at 300 °C, and so stands for an impure film)"}, "°C": [100, 150, 200, 250, 300, 350], "Co in a cycle": [0.19, 1.8, 9.3, 9.7, 9.6], "Si in a cycle": [0.38, 3.5, 19, 19, 19], "Co from the precursor alone, with no sink for its carbon": [0.006, 0.012, 0.12, 0.075, 1.3, 2.5, 3.5], "Co from the precursor alone, if its residues can form solids, and its carbon graphite, with no barrier": [0.006, 0.014, 0.8, 79, 520, 2600], "C left in broken ligands by its first dose": [0.48, 4.7, 13], "at_75_°C_where_the_cycles_give_no_growth": {"left_on_each_nm2": {"CO*": 4.8, "Co(CH2CHCH)*": 0.078}, "most_limiting_step": "CO* → CO(g), in the dose and purge of Co(CH2CHCH2)(CO)3. Its barrier on the bare face is 2.08 eV. Made ten times faster both ways, it raises the growth a few cycles later from 0.05 to 0.12, the most of 18 tried that pile up no residue. Over the last 20 of 200 more cycles the mean growth is 0.14 with that haste, and 0.05 without."}}, "r²SCAN+rVV10": {"°C": [100, 150, 200, 250, 300, 350], "Co from the precursor alone, with no sink for its carbon": [0.0065, 0, 0, 0.024, 0.19], "Co from the precursor alone, if its residues can form solids, and its carbon graphite, with no barrier": [0.0065, 0], "C left in broken ligands by its first dose": [0.53, 2.6, 13, 13, 13], "at_100_°C_where_the_cycles_give_no_growth": {"most_limiting_step": "None was confirmed. Making Co(CH2CHCH2)(CO)3* → Co(CH2CHCH)(CO)3* + H* ten times faster both ways raises the growth a few cycles later from 0.1 to 0.16, the most of 16 tried that pile up no residue, but that gain fades. Over the last 20 of 200 more cycles the mean growth is 0.15 with that haste, and 0.1 without. No other step was followed so long."}}, "optB88-vdW": {"outcomes": {"50 °C": "no growth of CoSi, with solid SiC favoured", "75 °C": "self-limited growth, off the film's composition, with solid SiC favoured", "100 to 150 °C": "self-limited growth, off the film's composition, with solid SiO2 favoured", "175 to 225 °C": "self-limited growth, off the film's composition", "250 to 275 °C": "unlimited growth, off the film's composition, with solid C favoured", "300 °C": "unlimited growth, off the film's composition, with solid C favoured; a dose converts or removes nearly all of the main solid within reach, so the amounts may depend on that assumed depth", "325 to 550 °C": "unlimited growth, off the film's composition, with solid C favoured", "575 to 650 °C": "unlimited growth, off the film's composition, with solid C favoured; the precursor by itself deposits more if its residues can form Co3C (which is unstable to its elements at 300 °C, and so stands for an impure film)"}, "°C": [100, 150, 200, 250, 300, 350], "Co in a cycle": [0.56, 3.6, 8.2, 10, 31, 180, 740], "Si in a cycle": [1.1, 7.2, 16, 20, 62, 370, 1500], "Co from the precursor alone, with no sink for its carbon": [0.0053, 0.26, 3.1, 27, 180, 740], "Co from the precursor alone, if its residues can form solids, and its carbon graphite, with no barrier": [0.0053, 0.03, 0.32, 5.9, 38, 290, 1700], "C left in broken ligands by its first dose": [0.71, 8.1, 10, 10, 10, 10], "at_50_°C_where_the_cycles_give_no_growth": {"left_on_each_nm2": {"CO*": 5.0, "Co(CH2CHCH2)*": 0.059}, "most_limiting_step": "Co(CH2CHCH2)(CO)3* → Co(CH2CHCH2)(CO)2* + CO*, in the dose and purge of Co(CH2CHCH2)(CO)3. Its barrier on the bare face is 0.27 eV. Made ten times faster both ways, it raises the growth a few cycles later from 0.06 to 0.19, the most of 16 tried that pile up no residue. Over the last 20 of 200 more cycles the mean growth is 0.2 with that haste, and 0.06 without."}}, "RPBE": {"°C": [100, 150, 200, 250, 300, 350], "Co in a cycle": [0.0065, 0.022, 0.27, 0.32, 0.32, 0.3, 0.28], "Si in a cycle": [0.013, 0.044, 0.54, 0.65, 0.64, 0.61, 0.56], "Co from the precursor alone, with no sink for its carbon": [0.0075, 0.012, 0.018, 0.13, 0.23, 0.12, 0.041], "the same if its residues can form solids": [0.0075, 0.012, 0.018, 0.13, 0.23, 0.18, 0.073], "Co from the precursor alone, if its residues can form solids, and its carbon graphite, with no barrier": [0.0076, 0.01, 0.021, 0.29, 0.34, 0.33, 0.3], "still_changing_in_the_last_cycle": "75 °C", "C left in broken ligands by its first dose": [0.94, 1.0, 0.86, 0.8, 0.56, 0.51, 0.53], "at_175_°C_where_the_cycles_give_no_growth": {"left_on_each_nm2": {"Si*": 13, "CO*": 3.0}, "most_limiting_step": "CO* → CO(g), in the dose and purge of SiH4. Its barrier on the bare face is 1.72 eV. Made ten times faster both ways, it raises the growth a few cycles later from 0.11 to 0.29, the most of 33 tried that pile up no residue. Over the last 20 of 200 more cycles the mean growth is 0.29 with that haste, and 0.11 without."}}, "rev-vdW-DF2, if every adsorbate crowds every other": {"50 to 75 °C": "no growth of CoSi", "100 °C": "no growth of CoSi, with solid C favoured", "125 to 575 °C": "no growth of CoSi", "600 to 650 °C": "no growth of CoSi; the precursor by itself deposits more if its residues can form Co3C (which is unstable to its elements at 300 °C, and so stands for an impure film)"}}, "one_simulated_cycle": {"about": "Cycle 4 of rev-vdW-DF2's simulation at 225 °C, on each nm². Only the largest amounts are given.", "doses": [{"dose": "Co(CH2CHCH2)(CO)3", "gases_given_off_less_taken_up": {"CO(g)": 27, "Co(CH2CHCH2)(CO)3(g)": -9.0, "H2(g)": 6.0, "CH3CHCH2(g)": 1.5, "C2H4(g)": 1.3, "C2H2(g)": 0.58}, "left_after_its_purge": {"Si*": 4.5, "C2*": 2.9, "SiCH2CHCH2*": 2.1, "CH2CHC*": 1.8, "Co(CH2CHCH)*": 0.34}, "change_in_solids": {"CoSi(s)": 8.6, "CoSi2(s)": 0.062}}, {"dose": "SiH4", "gases_given_off_less_taken_up": {"H2(g)": 36, "SiH4(g)": -18, "CH3CHCH2(g)": 2.2, "C2H4(g)": 0.2, "C2H2(g)": 0.074, "SiH3CH2CHCH2(g)": 0.012}, "left_after_its_purge": {"Si*": 15, "C2*": 4.8, "CH2CHC*": 0.45}, "change_in_solids": {"CoSi2(s)": 8.9, "CoSi(s)": -8.6}}, {"dose": "H2", "gases_given_off_less_taken_up": {"H2(g)": -11, "C2H4(g)": 4.3, "CH3CHCH2(g)": 0.47, "C2H6(g)": 0.44, "CH4(g)": 0.15}, "left_after_its_purge": {"Si*": 15}, "change_in_solids": {"CoSi2(s)": 0.041}}]}, "simulated_window_up_to_400_°C": {"rev-vdW-DF2": "none", "r²SCAN+rVV10": "none", "optB88-vdW": "none", "RPBE": "none", "agreement": "No functional has one.", "rev-vdW-DF2, if every adsorbate crowds every other": "none", "self-limited growth, without the window's other conditions": {"rev-vdW-DF2": "100 to 325 °C", "r²SCAN+rVV10": "125 to 400 °C", "optB88-vdW": "75 to 225 °C"}}}